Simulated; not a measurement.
{"title": "On α-AlF₃(01-12) with one added AlF₃ unit, one Al atom takes 1 THF", "sort": "ligand addition", "process": "A model of a step in thermal atomic layer etching. Materials and reagents are varied systematically, so this pair needn't be a known or workable etch.", "surface": "α-AlF₃(01-12) with one added AlF₃ unit. The reacting atom is the added Al. It starts with 5 F as neighbours, of which 1 F is terminal.", "notation": "Each energy is that of its equation's right side less the left, so it's negative where energy is released. What isn't in square brackets is a gas. THF is tetrahydrofuran.", "series": [{"series": "On fluorides and fluorinated surfaces, a metal atom takes 1 THF", "what_changes": "the surface", "here": "α-AlF₃(01-12) with one added AlF₃ unit"}, {"series": "On surfaces of AlF₃, a metal atom takes 1 THF", "what_changes": "the face or the site", "here": "α-AlF₃(01-12) with one added AlF₃ unit"}, {"series": "On α-AlF₃(01-12) with one added AlF₃ unit, one Al atom takes 1 of a neutral base", "what_changes": "the ligand", "here": "THF"}, {"series": "On α-AlF₃(01-12) with one added AlF₃ unit, one Al atom takes one THF after another", "what_changes": "their number", "here": 1}], "method": {"slab": "The slab was cut from the crystal, at r²SCAN+rVV10's lattice, as a stoichiometric and nonpolar one whose ending the learned potential PET-MAD chose. Both its sides were relaxed in r²SCAN+rVV10 before its lowest atoms were held. One formula unit was then put on top, in the lowest place that the potential found, as a model of a rough surface. For this record DFT relaxed all but the 56 held atoms of the slab's 196 (Al₄₉F₁₄₇), in a periodic cell of 13.87 by 13.87 Å at 88° (1.92 nm²) that is 32.5 Å high.", "dft": "Plane-wave PAW DFT in our DFT code, with a cutoff of 570 eV (around which the plane waves fade out), the Γ point alone, Gaussian smearing of 0.02 eV and a dipole correction. Each gas is one molecule in a box, at the same cutoff. Structures were converged on r²SCAN+rVV10's own forces, to 0.03 eV/Å unless a doubt says otherwise, by our optimiser, in which a learned potential only chooses the next point. Each energy is then a single point with a search for lower electronic states, magnetic ones included. The values in HSE06-D3(BJ), rev-vdW-DF2, RPBE and ωB97M-V are such single points on r²SCAN+rVV10's structures, and not those methods' own minima or saddles. RPBE has no dispersion term, so can put a state that dispersion binds, as it does a large adsorbed molecule, far too high.", "search": "Each changed surface was searched with the potential PET-MAD-S 1.6, learned from r²SCAN without spin, with D3(BJ) added, in 240 to 480 relaxations from random starts, short hot dynamics, ligands placed anew and hops of anions. Only forms in which every ligand is whole and bonded to the reacting atom, and no other metal atom has moved by over 1.6 Å, were counted. Those counts include a deeper search, from new starts and with more moves of anions, for the surface without its Al atom and 3 F. The vacancy was also searched without the limit on moves, which gained 0.1 eV at most. Molecules' shapes and spins were searched with the learned potential OrbMol-v2. DFT relaxed the lowest one or few of each, and its own lowest is given. A lower form may exist.", "crystal": "The bulk crystal is AlF₃ in the space group R-3c, relaxed in r²SCAN+rVV10, with a 5×5×5 mesh of k-points."}, "known_errors": ["This sort of step hasn't been checked against measurements on surfaces.", "A search with twice the effort and another seed led DFT to a form of one of the changed surfaces over 0.1 eV lower in 11 of 46 repeated cases (by up to 1.33 eV). Those repeats were made without any deeper search. On halides, slabs with 1.5 to 2.1 times the atoms changed 12 cases' energies by 0.076 eV on average (2.1% of their mean size), and by at most 0.22. VASP, on the same structures and where it found the same total moments, changed 26 cases' energies by 0.035 eV on average (1.3% of their mean size), and by at most 0.18. A finer k-mesh changed 24 cases' energies by 0.007 eV on average (0.2% of their mean size), and by at most 0.08.", "With two or more ligands on the atom, one search alone can miss a far lower form. ", "Molecules and crystals passed our check of the changes between like cases, against measured or tabulated enthalpies, which include the vibrations that these energies lack. r²SCAN+rVV10's mean errors, with their shares of the enthalpies' mean size, were 0.17 eV (5%) for 19 sublimations of halides, 0.10 eV (9%) for 13 gaseous dimers and adducts, 0.31 eV (33%) for 9 gas reactions that each exchange two to four F for Cl (half of it from InF₃ alone) and 0.33 eV (35%) for 4 reactions that form gaseous acetylacetonates. In the first two groups its values mostly lie above the enthalpies. On r²SCAN+rVV10's structures the four shares were 4, 8, 50 and 52% in HSE06-D3(BJ); 11, 10, 39 and 46% in rev-vdW-DF2; 43, 42, 41 and 53% in RPBE; 4, 5, 35 and 24% in ωB97M-V.", "Energies are electronic ones, extrapolated to no smearing, with no zero-point, thermal or entropy terms and no spin–orbit coupling. They hold for this slab and coverage, and the slab's size wasn't varied for this case.", "These are differences between minima. No barrier was calculated, nor any decomposition of the ligands, and each gas is the one written molecule, though some would condense or form larger ones."], "values": [{"quantity": "energy to take up the last ligand", "definition": "[the starting surface] + THF → [the surface with 1 THF on its Al atom]", "eV": {"r²SCAN+rVV10": -1.16, "HSE06-D3(BJ)": -0.97, "rev-vdW-DF2": -1.05, "RPBE": -0.28, "ωB97M-V": -1.18}, "agreement": "The 4 methods with dispersion agree on the sign, and span 0.21 eV, or 18% of r²SCAN+rVV10's value. RPBE, without dispersion, has the same sign as r²SCAN+rVV10."}, {"quantity": "energy for the atom to leave with its ligands", "definition": "[the surface with 1 THF on its Al atom] → [the surface without its Al atom and 3 F] + AlF₃(THF)", "eV": {"r²SCAN+rVV10": 2.86, "HSE06-D3(BJ)": 2.48, "rev-vdW-DF2": 2.3, "RPBE": 0.85, "ωB97M-V": 2.75}, "agreement": "The 4 methods with dispersion agree on the sign, and span 0.56 eV, or 20% of r²SCAN+rVV10's value. RPBE, without dispersion, has the same sign as r²SCAN+rVV10."}, {"quantity": "energy for the atom to leave as its plain halide", "definition": "[the starting surface] → [the surface without its Al atom and 3 F] + AlF₃", "eV": {"r²SCAN+rVV10": 3.51, "HSE06-D3(BJ)": 3.19, "rev-vdW-DF2": 2.85, "RPBE": 1.82, "ωB97M-V": 3.32}, "agreement": "The 4 methods with dispersion agree on the sign, and span 0.66 eV, or 19% of r²SCAN+rVV10's value. RPBE, without dispersion, has the same sign as r²SCAN+rVV10."}, {"quantity": "energy of the whole removal from this site", "definition": "[the starting surface] + THF → [the surface without its Al atom and 3 F] + AlF₃(THF)", "eV": {"r²SCAN+rVV10": 1.7, "HSE06-D3(BJ)": 1.51, "rev-vdW-DF2": 1.25, "RPBE": 0.57, "ωB97M-V": 1.57}, "agreement": "The 4 methods with dispersion agree on the sign, and span 0.45 eV, or 26% of r²SCAN+rVV10's value. RPBE, without dispersion, has the same sign as r²SCAN+rVV10."}, {"quantity": "energy of the whole removal from the bulk crystal", "definition": "[one Al atom's share of the bulk crystal] + THF → AlF₃(THF)", "eV": {"r²SCAN+rVV10": 1.62, "HSE06-D3(BJ)": 1.45, "rev-vdW-DF2": 1.23, "RPBE": 0.57, "ωB97M-V": 1.51}, "agreement": "The 4 methods with dispersion agree on the sign, and span 0.39 eV, or 24% of r²SCAN+rVV10's value. RPBE, without dispersion, has the same sign as r²SCAN+rVV10."}], "notes": ["In the search for the surface with 1 THF on its Al atom, the learned potential met a form 0.80 eV below its own lowest, in which a ligand was no longer bonded to the reacting atom, and which DFT didn't calculate. That form was passed over, so the state may be metastable.", "With 1 THF, 1 of the surface's own F has gone to a new site, and that state's energy includes this, on which the methods can differ much."], "states": {"about": "All of these are r²SCAN+rVV10's, unless a key names another method. An atom's number is its place in the cell, and a bonded neighbour is any atom within about 1.3 times the sum of the covalent radii. A slab's gap and edges are those of the whole thin slab at its k-points, surface states and underside included, so they aren't the material's own. Where a molecule has no bound empty level, its LUMO is a state of its box. The dipole is the whole cell's, and is positive where its positive end is on top. Numbers differ from state to state. Positions are those of the reacting atom, its ligands and their bonded neighbours, or of the atoms around a vacancy, with the vacuum along +z.", "each": [{"state": "the starting surface", "formula": "Al₄₉F₁₄₇", "bonded_neighbours_Å": {"Al193": "F195 1.63, F181 1.83, F196 1.84, F194 1.84, F183 1.85"}, "bonds_that_tie_it_to_the_surface_Å": {"Al193": [1.83, 1.84, 1.84, 1.85]}, "bader_charges_e": {"Al193": 2.64}, "gap_eV": {"r²SCAN+rVV10": 6.67, "HSE06-D3(BJ)": 8.11}, "band_edges_from_the_vacuum_eV": {"r²SCAN+rVV10": {"highest_filled": -9.94, "lowest_empty": -3.27}, "HSE06-D3(BJ)": {"highest_filled": -11.13, "lowest_empty": -3.02}}, "dipole_e_Å": 0.18, "positions_Å": "F181 3.50 0.83 16.38; F183 1.04 3.36 16.57; Al193 2.30 2.06 16.99; F194 1.07 0.82 16.41; F195 2.34 2.02 18.61; F196 3.59 3.25 16.41"}, {"state": "the surface with 1 THF on its Al atom", "formula": "Al₄₉C₄H₈OF₁₄₇", "other_starts_relaxed_by_dft_lie_higher_by_eV": [0.08, 0.1, 0.15], "bonded_neighbours_Å": {"Al193": "F195 1.65, F181 1.78, F194 1.86, F196 1.86, O197 1.84"}, "bonds_that_tie_it_to_the_surface_Å": {"Al193": [1.78, 1.86, 1.86]}, "ligands'_bonds_to_metal_atoms_Å": ["THF: O197–Al193 1.84"], "rise_from_its_starting_place_Å": 0.28, "bader_charges_e": {"Al193": 2.63, "O197": -1.2, "sum over the ligands": 0.06}, "gap_eV": {"r²SCAN+rVV10": 5.91, "HSE06-D3(BJ)": 7.08}, "band_edges_from_the_vacuum_eV": {"r²SCAN+rVV10": {"highest_filled": -8.28, "lowest_empty": -2.37}, "HSE06-D3(BJ)": {"highest_filled": -9.2, "lowest_empty": -2.12}}, "dipole_e_Å": 1.15, "positions_Å": "F181 3.74 0.63 16.37; Al193 2.69 1.75 17.27; F194 1.29 0.81 16.49; F195 3.14 1.24 18.77; F196 3.78 3.06 16.54; O197 1.50 3.03 17.84; C198 0.21 2.63 18.45; C199 -0.21 3.84 19.26; C200 1.13 4.41 19.72; C201 2.00 4.27 18.49; H202 -0.46 2.39 17.63; H203 0.41 1.76 19.07; H204 -0.73 4.55 18.63; H205 -0.85 3.55 20.10; H206 1.06 5.45 20.04; H207 1.55 3.83 20.55; H208 1.86 5.07 17.77; H209 3.06 4.12 18.71"}, {"state": "THF", "formula": "C₄H₈O", "bader_charges_e": {"O1": -1.09}}, {"state": "the surface without its Al atom and 3 F", "formula": "Al₄₈F₁₄₄", "bonded_neighbours_Å": {"F180": "Al35 1.66", "F192": "Al45 1.66", "Al45": "F192 1.66, F173 1.84, F169 1.84, F182 1.85, F174 1.86, F168 1.90", "Al34": "F150 1.73, F173 1.76, F149 1.76, F148 1.76, F152 1.76", "Al47": "F146 1.73, F65 1.75, F169 1.76, F145 1.76, F175 1.76", "F182": "Al16 1.76, Al45 1.85", "Al16": "F101 1.73, F102 1.75, F100 1.76, F182 1.76, F103 1.76"}, "gap_eV": {"r²SCAN+rVV10": 6.76, "HSE06-D3(BJ)": 8.2}, "dipole_e_Å": 0.0, "positions_Å": "Al16 -2.95 3.88 14.53; Al34 3.98 3.88 14.53; Al45 0.55 3.86 14.92; Al47 0.38 0.41 14.53; F180 3.59 0.81 16.50; F182 -1.21 4.09 14.41; F192 0.24 4.27 16.49"}, {"state": "AlF₃(THF)", "formula": "AlC₄H₈OF₃", "bonded_neighbours_Å": {"Al1": "F3 1.65, F4 1.65, F2 1.66, O5 1.87"}, "bader_charges_e": {"Al1": 2.61, "F2": -0.88, "F3": -0.88, "F4": -0.88, "O5": -1.19}, "homo_lumo_gap_eV": {"r²SCAN+rVV10": 7.76, "HSE06-D3(BJ)": 8.3}, "positions_Å": "Al1 7.02 8.85 8.48; F2 6.71 7.23 8.68; F3 6.36 9.52 7.12; F4 7.06 9.73 9.88; O5 8.84 8.81 8.04; C6 9.24 8.17 6.78; C7 10.34 7.21 7.18; C8 11.00 7.93 8.36; C9 9.80 8.48 9.10; H10 8.36 7.70 6.35; H11 9.59 8.97 6.12; H12 11.02 7.01 6.36; H13 9.90 6.26 7.51; H14 11.64 8.74 8.00; H15 11.59 7.27 8.98; H16 9.34 7.74 9.75; H17 9.98 9.40 9.66"}, {"state": "AlF₃", "formula": "AlF₃", "bonded_neighbours_Å": {"Al1": "F4 1.63, F3 1.63, F2 1.63"}, "bader_charges_e": {"Al1": 2.6, "F4": -0.87}}]}, "run_times": ["r²SCAN+rVV10 relaxation in our DFT code, with the learned potential PET-MAD choosing the steps, 7 runs (192 to 209 atoms): 95 to 313 s each on 16 vCPUs (AMD EPYC, Intel Xeon).", "r²SCAN+rVV10 single point in our DFT code, with a search for lower electronic states, 7 runs (192 to 209 atoms): 101 to 261 s each on 16 vCPUs (AMD EPYC, AMD EPYC 9755, Intel Xeon).", "search for low forms with the learned potential PET-MAD and D3(BJ), 5 runs (192 to 209 atoms): 4,066 to 8,271 s each on 16 vCPUs (AMD EPYC).", "search for low forms with the learned potential PET-MAD and D3(BJ) (196 atoms): 4,768 s on 32 vCPUs (AMD EPYC).", "rev-vdW-DF2 single point in our DFT code, with a search for lower electronic states, 4 runs (192 to 209 atoms): 75 to 133 s each on 16 vCPUs (AMD EPYC, Intel Xeon 6975P-C).", "RPBE single point in our DFT code, with a search for lower electronic states, 4 runs (192 to 209 atoms): 63 to 234 s each on 16 vCPUs (AMD EPYC, Intel Xeon).", "HSE06-D3(BJ) single point in our DFT code, with a search for lower electronic states (196 atoms): 17 s on one H200.", "ωB97M-V single point in our DFT code, with a search for lower electronic states (196 atoms): 52 s on one H200.", "HSE06-D3(BJ) single point in our DFT code, with a search for lower electronic states, 3 runs (192 to 209 atoms): 418 to 976 s each on 16 vCPUs (AMD EPYC, AMD EPYC 9755).", "a run of our DFT code that needed more memory (209 atoms): 610 s on 16 vCPUs (AMD EPYC).", "ωB97M-V single point in our DFT code, with a search for lower electronic states (209 atoms): 54 s on one H100.", "search for a molecule's low forms with the learned potential OrbMol-v2, 3 runs (4 to 17 atoms): 20 to 36 s each on 8 vCPUs (AMD EPYC, Intel Xeon).", "r²SCAN+rVV10 relaxation of a molecule in our DFT code, with the learned potential OrbMol-v2 choosing the steps, 3 runs (4 to 17 atoms): 13 to 40 s each on 16 vCPUs (AMD EPYC, Intel Xeon).", "r²SCAN+rVV10 single point of a molecule in our DFT code, with a search for lower electronic states, 3 runs (4 to 17 atoms): 29 to 104 s each on 8 vCPUs (AMD EPYC, Intel Xeon).", "rev-vdW-DF2 single point of a molecule in our DFT code, with a search for lower electronic states, 3 runs (4 to 17 atoms): 18 to 68 s each on 8 vCPUs (AMD EPYC, Intel Xeon).", "RPBE single point of a molecule in our DFT code, with a search for lower electronic states, 3 runs (4 to 17 atoms): 10 to 37 s each on 8 vCPUs (AMD EPYC, Intel Xeon).", "HSE06-D3(BJ) single point of a molecule in our DFT code, with a search for lower electronic states, 2 runs (4 to 13 atoms): 20 to 38 s each on 8 vCPUs (AMD EPYC).", "a run of our DFT code that needed more memory (13 atoms): 41 s on 8 vCPUs (AMD EPYC).", "ωB97M-V single point of a molecule in our DFT code, with a search for lower electronic states (13 atoms): 18 s on one H200.", "ωB97M-V single point in our DFT code, with a search for lower electronic states, 2 runs (192 atoms): 1,727 to 2,219 s each on 16 vCPUs (AMD EPYC).", "HSE06-D3(BJ) single point of a molecule in our DFT code, with a search for lower electronic states (17 atoms): 40 s on 16 vCPUs (AMD EPYC).", "ωB97M-V single point of a molecule in our DFT code, with a search for lower electronic states (17 atoms): 129 s on 16 vCPUs (AMD EPYC).", "ωB97M-V single point of a molecule in our DFT code, with a search for lower electronic states (4 atoms): 63 s on 8 vCPUs (AMD EPYC).", "r²SCAN+rVV10 single point of the bulk crystal in our DFT code, with a search for lower electronic states (8 atoms): 4 s on 16 vCPUs (AMD EPYC).", "rev-vdW-DF2 single point of the bulk crystal in our DFT code, with a search for lower electronic states (8 atoms): 4 s on 16 vCPUs (AMD EPYC).", "RPBE single point of the bulk crystal in our DFT code, with a search for lower electronic states (8 atoms): 3 s on 16 vCPUs (AMD EPYC).", "HSE06-D3(BJ) single point of the bulk crystal in our DFT code, with a search for lower electronic states (8 atoms): 42 s on 16 vCPUs (AMD EPYC).", "ωB97M-V single point of the bulk crystal in our DFT code, with a search for lower electronic states (8 atoms): 23 s on one H200."]}